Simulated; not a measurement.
{"formula": "NiRh3Pt4", "space_group": "C2/m", "property": "magnetic ground state among collinear orders", "method": {"name": "r²SCAN", "program": "dft", "known_error": "On metals of V to Ni other than oxides and halides in our tests, it told rightly whether a magnet has a net moment or is an antiferromagnet in 82 of 96, made strong magnets' net moments 14% too large on average, and gave moments to 13 of 22 that have no magnetic order. Its competing phases and elements may have used any of our builds. Put on one zero, their energies agreed within 0.13 meV per atom in nine of ten, but about one magnetic run in fifty ended in another state."}, "notes": ["The moments are spins alone, and a site's is that within a sphere whose radius is about 0.4 of its atom's shortest bond.", "A label such as Rh1 counts that element's sites, in the structure's order.", "The values with spin–orbit coupling rest on a further run, with no atom moved and the spins started along c. All the others leave it out.", "Moments that are too large can reverse the polarisation's sign, as they do in iron.", "In our tests r²SCAN made most magnetic metals' net moments too large, a few by over half. A weak moment can be several times too large, and even a large one may not be real."], "caution": "Some of these results are doubtful; see the notes after them.", "structure": {"cell": {"a": 17.787, "b": 2.734, "c": 4.716, "beta": 94.92}, "sites": [["Ni", "2a", 0, 0, 0], ["Rh", "2d", 0, 0.5, 0.5], ["Rh", "4i", 0.2508, 0, 0.7508], ["Pt", "4i", 0.1232, 0, 0.376], ["Pt", "4i", 0.3784, 0, 0.122]], "relaxed_in": "r²SCAN", "starting_structure": "a calculated one from the Alexandria database"}, "values": {"magnetic_order": "ferromagnetic", "kind_of_order_is_decided_in_this_method": true, "net_moment_μB_per_formula_unit": 2.83, "magnetisation_T": 0.29, "site_moments_μB": {"Ni": 1.14, "Rh1": 0.51, "Rh2": 0.24, "Pt1": 0.18, "Pt2": 0.23}, "spin_polarisation_at_fermi_level_percent": -7, "with_spin_orbit": {"sizes_of_spin_moments_μB": {"Ni": 1.11, "Rh": {"from": 0.27, "to": 0.49}, "Pt": 0.19}, "net_spin_moment_μB_per_formula_unit": 2.76}, "without_it_on_the_same_k_points": {"sizes_of_spin_moments_μB": {"Ni": 1.13, "Rh": {"from": 0.31, "to": 0.48}, "Pt": 0.22}, "net_spin_moment_μB_per_formula_unit": 2.97}, "list_of_orders": [{"order": "parallel spins", "energy_meV_per_magnetic_atom": 0}, {"order": "spins opposed in none of the Ni–Rh1 pairs at 2.73 Å, none of the Ni–Ni pairs at 2.73 Å, none at 4.72 Å and all at 9.00 Å", "energy_meV_per_magnetic_atom": 14.5}, {"order": "spins opposed in all of the Ni–Ni pairs at 2.73 Å, all at 4.72 Å and half at 9.00 Å (0.1 μB on Rh)", "energy_meV_per_magnetic_atom": 61}]}, "ground_state": {"method": "r²SCAN", "program": "dft", "energy_above_hull_meV_per_atom": 43}, "notes_on_the_results": {"notes": ["By their coarse meshes of k-points, the list's energies can be several meV off.", "The polarisation is averaged over about 0.1 eV, and is negative since it favours the minority spin.", "This is the lowest state found from 13 collinear starts. The list's distances and energies, per Ni, are from rougher runs with fewer k-points, on the structure relaxed from parallel spins. With the two compared states relaxed and with the full k-points, the best other state lies 4.7 meV per Ni higher. The list leaves out further states, from +62 up."]}}